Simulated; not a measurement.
{"compound": "Cr(C11H10)(CO)3", "formula": "C14H10CrO3", "g_per_mol": 278.2, "ligands_with_charges_guessed_from_their_bond_lengths": {"C11H10": "C1=CC2CC1c1ccccc12, bound by 6 C", "CO": "[C-]#[O+], bound by 1 C"}, "crystal": "The start is a measured structure (at 296 K, Blake et al., 1995, doi:10.1107/S0108270195008432; COD 2004251). As it's used here, it's in Pna2_1 and is made of molecules, with 4 C14H10CrO3 in a primitive cell.", "method": "Plane-wave PAW DFT in VASP 6.6.1, at 520 eV, without spin–orbit coupling. rev-vdW-DF2 relaxed the crystal, with its cell and in its starting symmetry unless a mode at Γ proved clearly unstable, and the free molecule. r²SCAN-D4, r²SCAN+rVV10 and, in all but the dearest crystals, PBE0-D4 are single points on those structures. The compound is taken to stay this crystal and to evaporate whole: melting, other crystal forms, the loss of a ligand and decomposition weren't calculated, so a value doesn't show that it can be sublimed. Each molecule is in a cube that keeps it over 9 Å from its images, with a dipole correction. The crystal's k-mesh is 2×2×1 for its energies, in a primitive cell of 8.6×9.0×15.0 Å, and repeats over at least 10.5 Å for its relaxation. PBE0's exact exchange is cut off at 7 Å in both phases. No larger or smaller molecule was tried in the vapour. Every method shares rev-vdW-DF2's harmonic vibrations. The crystal has no thermal expansion or disorder, which overstates the entropy of sublimation and the pressure. The gas is ideal, with one conformer and any mirror image. Above its melting point the real pressure is the liquid's, which is lower. The vibrations come from finite differences, of 0.007 Å in the gas and 0.007 Å in the crystal, in a cell of 224 atoms at one k-point, with Phonopy and no dipole–dipole correction. Imaginary modes count as real, and none as under 8 cm⁻¹. By our own approximation, each group that can turn has a weak further spring, so that its entropy tends to a free rotor's and doesn't grow without limit.", "known_errors": ["In a check against measurements, rev-vdW-DF2 met our marks for enthalpies and temperatures, but missed our mark for changes between like compounds. They're mostly halides, carbonyls, cyclopentadienyls and β-diketonates, with no amide or alkoxide. Some vibrations, single points and gases' shapes were redone after its first scores.", "On 69 measured crystals the enthalpy's mean error was 13% in rev-vdW-DF2, 13% in r²SCAN-D4, 19% in r²SCAN+rVV10 and 11% in PBE0-D4, with biases of +8%, +3%, +17% and +3%. Part of that is the measurements', as two of one compound differ by 13% on average, in the 39 that have several. In rev-vdW-DF2 the change between 92 like pairs was off by 14 kJ/mol (81% of its mean size), with the right sign in 40 of the 53 changes of 10 kJ/mol or more.", "On 29, the kelvins at which a measured pressure is reached were off by 8%, 12%, 8% and 12%, in that order of methods, and the pressures by a mean 1.0, 1.6, 1.0 and 1.7 powers of ten. For the 16 metal-organics, hypothetical packings included, log10 of the calculated pressure over the measured one averaged +1.2, +1.9, +0.1 and +2.4, and 9 M(acac)3's entropies of sublimation were 12 to 20% too high, which r²SCAN+rVV10's high enthalpies offset.", "Hypothetical packings were off by 24% in 25 enthalpies and 15% in 6 temperatures, in rev-vdW-DF2. The worst temperature, ZrBr4's, was off by -44%.", "A second DFT program, our DFT code, repeated 44 early crystals' static energies on the same structures. It differed by a mean 1.5% in r²SCAN+rVV10, but was always lower in rev-vdW-DF2: by 4 to 7% for compounds with carbon, and by up to 18% for halides.", "In small crystals, 680 eV (six tested) or finer grids (five) moved the static energies by 0.6% at most. Another 3 Å on the least vacuum and the mesh's least repeat (eleven) moved them by up to 0.3%, or 2% in SbI3. A larger cell for the vibrations moved six crystals' entropies by up to 1.6%, and their lowest optical modes by up to 7%, but in 39 whose first cell had forces of over 0.04 eV/Å it moved the entropy by up to 6%, and in 17 of those a low mode by 10 to 58%. ", "For a random 30 early molecules of over 35 atoms, a longer search of the gas's shapes, from another seed, gained at most 0.6 kJ/mol (0.3% of the static energy). "], "spin": {"net_unpaired_electrons": "0", "about": "No other spin of the crystal's own molecule was calculated."}, "sublimation": [{"change": "Cr(C11H10)(CO)3, crystal → Cr(C11H10)(CO)3, gas", "static_energy_kJ_per_mol": {"rev-vdW-DF2": 116.0, "r²SCAN-D4": 111.5, "r²SCAN+rVV10": 122.6, "PBE0-D4": 110.3, "range": "12.3 kJ/mol, 11% of their mean size"}, "enthalpy_at_298_K_kJ_per_mol": {"rev-vdW-DF2": 110.0, "r²SCAN-D4": 105.4, "r²SCAN+rVV10": 116.6, "PBE0-D4": 104.2, "range": "12.4 kJ/mol, 11% of their mean size"}, "entropy_at_298_K_and_1_bar_J_per_mol_K": 217, "zero_point_change_kJ_per_mol": -4.3}], "vapour_pressure_over_the_crystal": {"°C": [25, 75, 125, 175], "log10_Pa": {"r²SCAN-D4": [-2.1, 0.5, 2.5, 4.0], "r²SCAN+rVV10": [-4.1, -1.2, 1.0, 2.7], "PBE0-D4": [0.7, 2.6, 4.1]}, "K_at_which_it_is_133_Pa_(1_Torr)": {"rev-vdW-DF2": 405, "r²SCAN-D4": 388, "r²SCAN+rVV10": 430, "PBE0-D4": 384, "range": "46 K, 11% of their mean size"}}, "parts_of_the_first_static_energy_kJ_per_mol": {"parting_the_rigid_molecules_in_rev-vdW-DF2": 119.0, "their_relaxing_in_the_gas_in_rev-vdW-DF2": -3.0, "the_D4_term_of_r²SCAN-D4": 61.0, "the_D4_term_of_PBE0-D4": 99.6}, "in_rev-vdW-DF2": {"mean_bonds_Å": {"measured": {"Cr–C": 2.097}, "relaxed_crystal": {"Cr–C": 2.096}, "gas": {"Cr–C": 2.086}}, "crystal": {"density_g_per_cm3": 1.594, "short_contacts_between_molecules_Å": {"O···H": 2.36, "C···H": 2.73, "H···H": 2.29}, "lowest_optical_modes_at_Γ_cm-1": "22 28 34 38 41 43 45 46 47 52 55 57", "space_group": "Pna2_1", "hall_symbol": "P 2c -2n", "cell_Å_and_degrees": [14.964, 8.599, 9.01, 90.0, 90.0, 90.0], "fractional_sites": "Cr 0.8332 0.3056 0.4017; O 0.7315 0.6008 0.4502; O 0.8863 0.4227 0.1006; O 0.6681 0.1689 0.2671; C 0.7725 0.4856 0.4311; C 0.8666 0.3764 0.2193; C 0.7331 0.2248 0.3185; C 0.9325 0.8093 0.4638; C 0.0078 0.8696 0.4071; C 0.8908 0.9432 0.2473; C 0.8537 0.9066 0.4051; C 0.9810 0.0080 0.3080; C 0.8527 0.2865 0.6443; C 0.9314 0.3521 0.5818; C 0.8192 0.1424 0.5928; C 0.9774 0.2752 0.4659; C 0.8661 0.0653 0.4783; C 0.9450 0.1297 0.4165; H 0.9254 0.7159 0.5444; H 0.0765 0.8366 0.4312; H 0.9002 0.8370 0.1810; H 0.8516 0.0299 0.1857; H 0.7871 0.8549 0.4162; H 0.0306 0.0496 0.2279; H 0.8172 0.3504 0.7306; H 0.9552 0.4645 0.6210; H 0.7572 0.0950 0.6375; H 0.0363 0.3287 0.4158"}, "gas": {"Cr(C11H10)(CO)3": {"search": "The learned potential OrbMol-v2 relaxed 24 shaken starts, with any groups turned, and no other isomer tried. DFT relaxed the shape that it has in the crystal's start, and the potential's lowest. They ended within 0.3 kJ/mol. One ring was then turned halfway to its next atom and it was relaxed again, which gained under 0.3 kJ/mol, if anything.", "ligand_atoms_at_bonding_distance": "Cr has 9 C", "dipole_D": 6.54, "symmetry_within_0.3_Å": {"symmetry_number": 1}, "lowest_modes_cm-1": "22 68 77 82 92 92 166 169 233 307 310 341", "structure_Å": "Cr -0.616 0.315 0.575; O 1.459 1.927 2.024; O -1.136 2.693 -1.178; O -2.698 1.307 2.500; C 0.635 1.305 1.469; C -0.945 1.771 -0.480; C -1.884 0.927 1.749; C 1.747 -1.740 -2.710; C 2.577 -1.986 -1.687; C 2.117 0.320 -1.639; C 0.985 -0.442 -2.388; C 2.388 -0.856 -0.657; C -1.799 -1.493 0.167; C -0.916 -1.753 1.256; C -1.298 -1.016 -1.067; C 0.476 -1.541 1.121; C 0.095 -0.816 -1.200; C 0.972 -1.075 -0.118; H 1.558 -2.365 -3.583; H 3.216 -2.854 -1.537; H 2.979 0.521 -2.290; H 1.774 1.237 -1.142; H 0.485 0.064 -3.222; H 3.175 -0.731 0.096; H -2.873 -1.618 0.304; H -1.325 -2.076 2.214; H -1.983 -0.774 -1.881; H 1.141 -1.697 1.972"}}}, "run_times": ["r²SCAN single point on a molecule, to choose its spin, in VASP (28 atoms): 79 s on 16 vCPUs (AMD EPYC).", "rev-vdW-DF2 relaxation of a crystal and its cell in VASP (112 atoms): 2,519 s on 16 vCPUs (Intel Xeon).", "rev-vdW-DF2 force constants of a crystal by finite differences in VASP, 6 runs (224 atoms): 3,221 to 5,929 s each on 32 vCPUs (AMD EPYC, Intel Xeon).", "phonons and free energies from the force constants, in Phonopy (112 atoms): 5 s on 4 vCPUs (AMD EPYC).", "single points on a crystal, up to r²SCAN+rVV10, in VASP (112 atoms): 712 s on 16 vCPUs (AMD EPYC).", "single points on a crystal, up to PBE0, in VASP (112 atoms): 3,545 s on 16 vCPUs (AMD EPYC).", "rev-vdW-DF2 single point on a molecule in its crystal's shape, in VASP (28 atoms): 108 s on 16 vCPUs (Intel Xeon).", "a search of a molecule's shapes, with the learned potential OrbMol-v2 (28 atoms): 67 s on 8 vCPUs (Intel Xeon).", "rev-vdW-DF2 relaxation of a molecule in VASP, 3 runs (28 atoms): 1,119 to 2,061 s each on 16 vCPUs (AMD EPYC, Intel Xeon).", "rev-vdW-DF2 force constants of a molecule by finite differences in VASP, 2 runs (28 atoms): 1,377 to 1,827 s each on 16 vCPUs (Intel Xeon).", "single points on a molecule, up to r²SCAN+rVV10, in VASP (28 atoms): 259 s on 16 vCPUs (Intel Xeon).", "single points on a molecule, up to PBE0, in VASP (28 atoms): 177 s on 16 vCPUs (AMD EPYC)."]}